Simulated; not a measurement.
{"series": "Core levels after adsorption of the compounds MH3 on bare Rh(111)", "what_changes": "the central atom M", "about": "These values are gathered from the members' own records, and the series may have further members that aren't given here. A pair of members is compared in the methods that have both. The methods disagree on it if two put it in opposite orders, each by more than any stated margin, and it's otherwise too close to tell if one is within that margin. Signs are counted likewise. A percentage is null where the mean size is within the margin. Agreement between methods doesn't show that they're right.", "quantities": [{"quantity": "shift of the named atom's line from the free molecule's, in eV", "methods_and_checks": ["Plane-wave PAW DFT in VASP 6.6.1, as the difference of total energies with and without a core hole, corrected on a surface for the hole's periodic images. Each functional takes the same structure, which r²SCAN+rVV10 in our DFT code relaxed, mostly from a learned potential's proposal. Each element's binding energies are tied to one measured line, so the functionals' agreement on their size shows little, and it's their changes between members that test them. The runs have a frozen core, and on our test molecules r²SCAN's 2p shifts of Al, Si, P and S were on average 6 to 7% larger than all-electron PySCF's, by up to 0.6 eV, and some metals' were off by as large a share or more. A small shift whose initial- and final-state parts nearly cancel can be off by a larger one. A member with unlike atoms of an element gives the sort that its note names. Unless the quantity names an element, that atom can be of another element from one member to the next, as the one that binds comes first. Outside metals each face has its own zero, its vacuum level, so a change of binding energy between faces includes that of their potentials, and spectra wouldn't show it as it stands. Members can differ in their site and coverage, and their own records have the known errors."], "members": [{"member": "BH3", "note": "1s of B in BH3, bonded to 3 H, and to 3 Rh of the surface; counted from free BH3's B bonded to 3 H; its sort is unchecked against measurements", "r²SCAN": -3.87, "RPBE": -4.06, "PBEsol": -3.82}, {"member": "PH3", "note": "2p3/2 of P in PH3, bonded to 3 H, and to Rh of the surface; counted from free PH3's P bonded to 3 H; its sort is unchecked against measurements", "r²SCAN": -1.18, "RPBE": -1.38, "PBEsol": -1.16}, {"member": "AsH3", "note": "3d5/2 of As in AsH3, bonded to 3 H, and to Rh of the surface; counted from free AsH3's As bonded to 3 H; its sort is unchecked against measurements", "r²SCAN": -1.29, "RPBE": -1.47, "PBEsol": -1.25}], "agreement": {"margin": 0.1, "all methods": {"on_each_member's_sign": {"agree": 3, "disagree": 0}, "on_each_pair's_order": {"agree": 2, "disagree": 0, "too_close_to_tell": 1}}, "RPBE against r²SCAN": {"on_each_member's_sign": {"agree": 3, "disagree": 0}, "on_each_pair's_order": {"agree": 2, "disagree": 0, "too_close_to_tell": 1}, "mean_difference": -0.19, "mean_absolute_difference_as_percent_of_the_mean_size": 9.0, "mean_absolute_difference_in_changes_between_members_as_percent_of_their_mean_size": 0.7}, "PBEsol against r²SCAN": {"on_each_member's_sign": {"agree": 3, "disagree": 0}, "on_each_pair's_order": {"agree": 2, "disagree": 0, "too_close_to_tell": 1}, "mean_difference": 0.0367, "mean_absolute_difference_as_percent_of_the_mean_size": 1.7, "mean_absolute_difference_in_changes_between_members_as_percent_of_their_mean_size": 1.1}}}, {"quantity": "shift from the substrate's own line, of a surface atom that the species has changed, in eV", "methods_and_checks": ["Plane-wave PAW DFT in VASP 6.6.1, as the difference of total energies with and without a core hole, corrected on a surface for the hole's periodic images. Each functional takes the same structure, which r²SCAN+rVV10 in our DFT code relaxed, mostly from a learned potential's proposal. Each element's binding energies are tied to one measured line, so the functionals' agreement on their size shows little, and it's their changes between members that test them. The runs have a frozen core, and on our test molecules r²SCAN's 2p shifts of Al, Si, P and S were on average 6 to 7% larger than all-electron PySCF's, by up to 0.6 eV, and some metals' were off by as large a share or more. A small shift whose initial- and final-state parts nearly cancel can be off by a larger one. A member with unlike atoms of an element gives the sort that its note names. Unless the quantity names an element, that atom can be of another element from one member to the next, as the one that binds comes first. Outside metals each face has its own zero, its vacuum level, so a change of binding energy between faces includes that of their potentials, and spectra wouldn't show it as it stands. Members can differ in their site and coverage, and their own records have the known errors."], "members": [{"member": "BH3", "note": "3d5/2 of surface Rh bonded to H and 9 Rh, and to B of the species; its sort is unchecked against measurements", "r²SCAN": -0.03, "RPBE": -0.07, "PBEsol": -0.08}, {"member": "PH3", "note": "3d5/2 of surface Rh bonded to 9 Rh, and to P of the species; its sort is unchecked against measurements", "r²SCAN": 0.11, "RPBE": 0.05, "PBEsol": 0.01}, {"member": "AsH3", "note": "3d5/2 of surface Rh bonded to 9 Rh, and to As of the species; its sort is unchecked against measurements", "r²SCAN": -0.02, "RPBE": -0.06, "PBEsol": -0.08}], "agreement": {"margin": 0.1, "all methods": {"on_each_member's_sign": {"agree": 0, "disagree": 0, "too_close_to_tell": 3}, "on_each_pair's_order": {"agree": 0, "disagree": 0, "too_close_to_tell": 3}}, "RPBE against r²SCAN": {"on_each_member's_sign": {"agree": 0, "disagree": 0, "too_close_to_tell": 3}, "on_each_pair's_order": {"agree": 2, "disagree": 0, "too_close_to_tell": 1}, "mean_difference": -0.0467, "mean_absolute_difference_as_percent_of_the_mean_size": null, "mean_absolute_difference_in_changes_between_members_as_percent_of_their_mean_size": null}, "PBEsol against r²SCAN": {"on_each_member's_sign": {"agree": 0, "disagree": 0, "too_close_to_tell": 3}, "on_each_pair's_order": {"agree": 0, "disagree": 0, "too_close_to_tell": 3}, "mean_difference": -0.07, "mean_absolute_difference_as_percent_of_the_mean_size": null, "mean_absolute_difference_in_changes_between_members_as_percent_of_their_mean_size": null}}}]}